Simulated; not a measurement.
{"formula": "Ca4Sb2S", "space_group": "I4/mmm", "property": "Bader charges", "method": {"name": "r²SCAN+rVV10, with Bader's analysis of the density", "program": "our DFT code", "known_error": "In our tests on over 100 crystals, our DFT code's and VASP's mean charges of an element differed by 0.01 e in the median, and by about 0.3 e at most, in perchlorates, where our DFT code's match a calculation with all the electrons."}, "notes": ["Sites are numbered by element in the order of the structure's list, and are given only where an element's atoms differ by 0.05 e or more.", "A Bader charge is not an oxidation state: in a salt it's usually smaller, and in an alloy it also counts how the atoms share the space.", "Our own script averages the atoms' charges, and gives any maximum of the density on a bond between two like atoms of a non-metal or metalloid to those atoms.", "The values leave out spin–orbit coupling.", "The remaining notes are on the crystal's structure and ground state.", "Without spin–orbit coupling, a narrow gap in r²SCAN+rVV10 of a compound of Sb, Te, Hg or Tl can be too wide as well as too narrow.", "With spin–orbit coupling a gap in r²SCAN+rVV10 is usually too narrow, so it needn't be nearer the real one than the gap without."], "values": {"mean_charges_e": {"Ca": 1.43, "Sb": -2.08, "S": -1.57}, "charges_of_unlike_sites_e": {"Ca1": 1.4, "Ca2": 1.47}, "mean_basin_volumes_Å3": {"Ca": 15.6, "Sb": 61.6, "S": 28.3}}, "structure": {"cell": {"a": 5.121, "c": 16.317}, "sites": [["Ca", "4c", 0, 0.5, 0], ["Ca", "4e", 0, 0, 0.1755], ["Sb", "4e", 0, 0, 0.3651], ["S", "2a", 0, 0, 0]], "relaxed_in": "r²SCAN+rVV10", "starting_structure": "a calculated one from the Alexandria database"}, "ground_state": {"method": "r²SCAN+rVV10", "program": "our DFT code", "energy_above_hull_meV_per_atom": 96, "magnetic_order": "none"}, "notes_on_the_results": {"notes": ["The remaining notes are on the crystal's structure and ground state.", "Another structure of this formula, one from the Materials Project in space group I-42d, lies 28 meV per atom below the crystal."]}, "run_times": {"this_property": ["Our DFT code, r²SCAN+rVV10 single point with Bader charges (7 atoms, 200 k-points): 17 s on 4 vCPUs (AMD EPYC)."]}}